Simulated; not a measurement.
{"formula": "TaNi2Pt", "space_group": "I-4m2", "property": "relaxed structure and formation energy", "method": {"name": "r²SCAN", "program": "dft", "known_error": "On alloys and other crystals with few anions or none in our tests, it missed measured formation enthalpies by 0.05 eV per atom and volumes by 1.5% on average. Its competing phases and elements may have used any of our builds. Put on one zero, their energies agreed within 0.13 meV per atom in nine of ten, but about one magnetic run in fifty ended in another state."}, "notes": ["A learned potential took the relaxation's first steps, and DFT finished it. No distortion of lower symmetry was looked for, except any that an order of spins or orbitals brings, so the crystal may be unstable against one.", "The values with spin–orbit coupling rest on a further run, with no atom moved. All the others leave it out.", "The hull is built from a list of measured and predicted phases of these elements, in the same method. Most of those were relaxed by a learned potential and then loosely by DFT, which in a few left the potential's cell as it was.", "In our tests the cohesive energies of 22 transition metals missed by 0.4 eV per atom on average, and a compound carries its elements' errors in proportion.", "The states at the Fermi level are averaged over about 0.1 eV.", "A label such as Ni1 counts that element's sites, in the structure's order.", "The formation energy is relative to bcc Ta, ferromagnetic fcc Ni and fcc Pt."], "structure": {"cell": {"a": 3.705, "c": 7.745}, "sites": [["Ta", "2a", 0, 0, 0], ["Ni", "2b", 0, 0, 0.5], ["Ni", "2c", 0, 0.5, 0.25], ["Pt", "2d", 0, 0.5, 0.75]], "relaxed_in": "r²SCAN", "before_relaxation": {"source": "a calculated one from the Alexandria database", "space_group": "I-4m2", "cell": {"a": 3.746, "c": 7.796}, "sites": [["Ta", "2a", 0, 0, 0], ["Ni", "2b", 0, 0, 0.5], ["Ni", "2c", 0, 0.5, 0.25], ["Pt", "2d", 0, 0.5, 0.75]]}}, "values": {"formation_energy_eV_per_atom": -0.534, "energy_above_hull_meV_per_atom": 0, "cohesive_energy_eV_per_atom": 6.27, "band_gap_eV": 0.0, "states_at_fermi_level_per_eV_per_atom": 0.41, "unenhanced_sommerfeld_coefficient_mJ_per_K2_per_mol_of_atoms": 0.96, "density_g_per_cm3": 15.41, "volume_Å3_per_atom": 13.29, "magnetic_order": "none", "formation_energy_with_spin_orbit_eV_per_atom": -0.539, "band_gap_with_spin_orbit_eV": 0.0, "states_at_fermi_level_with_spin_orbit_per_eV_per_atom": 0.41, "dimensions_of_bonding": 3, "is_polar": false, "nearest_neighbours_Å": {"Ni–Pt": 2.62, "Ta–Ni": 2.62}, "neighbours": {"Ta": "8 Ni (4 at 2.62 and 4 at 2.68 Å) and 4 Pt at 2.68 Å [cuboctahedron]", "Ni1": "4 Ta at 2.62 Å, 4 Ni at 2.68 Å and 4 Pt at 2.68 Å [cuboctahedron]", "Ni2": "4 Pt at 2.62 Å, 4 Ta at 2.68 Å and 4 Ni at 2.68 Å [cuboctahedron]", "Pt": "8 Ni (4 at 2.62 and 4 at 2.68 Å) and 4 Ta at 2.68 Å [cuboctahedron]"}, "shortest_distances_of_other_pairs_Å": {"Ta–Ta": 3.71, "Pt–Pt": 3.71}, "lowest_mixture_of_other_formulas": [{"formula": "TaNi3", "space_group": "I4/mmm", "share_of_atoms": 0.5, "formation_energy_eV_per_atom": -0.341, "structure_is_from": "the Materials Project"}, {"formula": "TaNiPt2", "space_group": "Pmmn", "share_of_atoms": 0.5, "formation_energy_eV_per_atom": -0.699, "structure_is_from": "OQMD"}], "energy_above_that_mixture_meV_per_atom": -14}, "notes_on_the_results": {"notes": ["Another structure of this formula, one from our own calculations in space group Pmn2_1, lies 3 meV per atom below the crystal, which counts as a tie, and has nearly the same volume.", "The relaxed crystal is itself among the listed phases, one from Alexandria.", "No lower state came from starting with parallel spins."]}, "run_times": {"relaxation_and_ground_state": ["The learned potential PET-OMat, first guess at the structure, which DFT may not use (4 atoms): 7 s on 4 vCPUs (AMD EPYC).", "r²SCAN single point, 4 runs (4 atoms): from 6 s (600 k-points, light settings) to 9 s (600 k-points, spin-polarised, light settings) on 4 vCPUs (AMD EPYC), summing to 30 s.", "r²SCAN relaxation (4 atoms, 800 k-points, 5 steps): 11 s on 4 vCPUs (AMD EPYC).", "r²SCAN relaxation (4 atoms, 3,888 k-points, 5 steps): 13 s on 16 vCPUs (AMD EPYC).", "r²SCAN single point with band energies (4 atoms, 864 k-points, bands at 336 k-points): 17 s on 4 vCPUs (AMD EPYC).", "r²SCAN single point with density of states (4 atoms, 3,456 k-points): 18 s on 4 vCPUs (AMD EPYC).", "r²SCAN+SOC single point with density of states (4 atoms, 3,456 k-points): 18 s on 16 vCPUs (AMD EPYC).", "Together these used 14 vCPU-minutes."]}}